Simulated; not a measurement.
{"formula": "Mg4Te3Se", "space_group": "R3m", "property": "Pockels effect", "method": {"name": "r²SCAN perturbation theory for χ⁽²⁾, the Raman tensors and the Born charges, and r²SCAN+rVV10 finite displacements for the vibrations at Γ, in a clamped cell at 0 K and at low optical frequency", "program": "The DFT code, with our own scripts for combining those by Veithen, Gonze and Ghosez's formula", "known_error": "In our tests on ten bulk crystals with gaps over 1.5 eV in r²SCAN, a main entry was typically 16% from the measured one and 0.6 to 1.3 times it, but three or four times off against films of AlN and GaN, and other entries were rougher."}, "notes": ["r is in Voigt's notation, with x along a and z along c. Symmetry gives the entries that aren't listed, and all change sign in the inverted crystal.", "Each largest value is over all polarisations of the light and directions of the field. The field's sense, which isn't given, is the one that makes r positive, and its parts' signs follow that.", "A field E changes the refractive index n by −n³rE/2.", "The values leave out spin–orbit coupling.", "The remaining notes are on the crystal's structure and ground state.", "The gap in r²SCAN+rVV10 is typically 20 to 30% too narrow, by our tests.", "With spin–orbit coupling a gap in r²SCAN+rVV10 is usually too narrow, so it needn't be nearer the real one than the gap without."], "caution": "The crystal's structure or ground state is in some doubt; see the notes after the results.", "structure": {"cell": {"a": 4.46, "c": 43.801}, "sites": [["Mg", "3a", 0, 0, 0], ["Mg", "3a", 0, 0, 0.247], ["Mg", "3a", 0, 0, 0.4941], ["Mg", "3a", 0, 0, 0.741], ["Te", "3a", 0, 0, 0.1835], ["Te", "3a", 0, 0, 0.4305], ["Te", "3a", 0, 0, 0.9364], ["Se", "3a", 0, 0, 0.6824]], "relaxed_in": "r²SCAN+rVV10", "starting_structure": "a calculated one from the Alexandria database"}, "values": {"largest_r_pm_per_V": 1.15, "largest_n3r_pm_per_V": 12.2, "largest_n3r_over_the_permittivity_along_the_field_pm_per_V": 1.69, "of_the_largest_r": {"light_polarised": "at θ = 71° from z and φ = 30° from x", "field": "at θ = 63° from z and φ = 30° from x", "electrons_part_pm_per_V": 1.62, "ions_part_pm_per_V": -0.47, "clamped_permittivity_along_the_field": 7.2, "vibrations_that_give_most": [{"frequency_cm-1": 252, "part_pm_per_V": -0.32, "kinetic_energy": "84% on Mg and 15% on Te"}, {"frequency_cm-1": 227, "part_pm_per_V": -0.1, "kinetic_energy": "76% on Mg and 24% on Se"}]}, "r_pm_per_V": {"r33": 0.82, "r22": 0.75, "r13": -0.68, "r51": -0.58}, "electrons_parts_pm_per_V": {"r33": 1.63, "r22": 1.13, "r13": -0.83, "r51": -0.83}, "ions_parts_pm_per_V": {"r33": -0.81, "r22": -0.39, "r13": 0.15, "r51": 0.26}, "refractive_indices_for_light_polarised": {"across c": 2.199, "along c": 2.197}}, "ground_state": {"method": "r²SCAN+rVV10", "program": "dft", "energy_above_hull_meV_per_atom": 26, "magnetic_order": "none"}, "notes_on_the_results": {"notes": ["The electrons' response keeps r²SCAN's own gap, which is about 2.6 eV on its k-mesh, though a mesh can miss the band edges. The cell is clamped, as above its acoustic resonances, so the part that a piezoelectric strain adds is left out.", "The product n³r is largest for about the same light and field as r.", "The ratio of n³r to the clamped permittivity along the field is largest for about the same light and field as r.", "The remaining notes are on the crystal's structure and ground state.", "Another structure of this formula, one from the Materials Project in space group P-4m2, lies 7 meV per atom below the crystal."]}, "run_times": {"this_property": ["r²SCAN DFPT Raman tensors and χ⁽²⁾ with their ground state (8 atoms, 5×5×5 k-mesh, 8×8×8 k-mesh for the density and further k-points of its own for the field's response): 5.1 min on 16 vCPUs (AMD EPYC).", "r²SCAN+rVV10 finite-difference Γ-point phonons with their ground state (8 atoms, 100 k-points): 70 s on 16 vCPUs (AMD EPYC).", "r²SCAN DFPT permittivity and Born charges with their ground state (8 atoms, 100 k-points, further k-points of its own for the field's response): 26 s on 16 vCPUs (AMD EPYC).", "Together these used 1.8 vCPU-hours."]}}